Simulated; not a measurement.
{"formula": "BaPdS2", "space_group": "Cmcm", "property": "Seebeck coefficient against doping and temperature", "of": {"carriers": "holes"}, "method": {"name": "Boltzmann equation at a constant relaxation time, on r²SCAN's bands with spin–orbit coupling and without rVV10", "program": "The DFT code and BoltzTraP2 26.3.1", "known_error": "In our tests on 18 doped crystals with gaps under 1 eV in r²SCAN, it missed 76 measured coefficients by 24 μV/K in the median, and nine in ten by under 100."}, "notes": ["BoltzTraP2 interpolated the bands from 389 k-points that symmetry leaves distinct, and misses further points near the edges by about 1 meV.", "The undoped values hang on the gap, and the coefficient above all on the assumption that electrons and holes have the same relaxation time. At 300 K they hold only for a perfect crystal, since a real one's defects can outnumber so few carriers.", "Each mass is that of one parabolic band with as many holes and the same conductivity or Seebeck coefficient. Those are of the holes alone, and count the undoped crystal's own among them.", "While one sign of carrier conducts, the coefficient depends on how the relaxation time changes with energy, and not on its length. The second set of values has scattering in proportion to the density of states, which in doped crystals missed measurements by more, nearly always falling short, and sometimes had the wrong sign.", "The highest power factor is sought among the dopings of 10¹⁷ to 10²¹ per cm³ that give the coefficient the carriers' own sign, and leave the Fermi level within 0.5 eV of the gap.", "Doping only moves the Fermi level in the static crystal's bands, which is crude at 10²¹ per cm³. Phonon drag and polarons are left out, and whether the crystal can be so doped or so heated isn't calculated."], "caution": "Some of these results are doubtful; see the notes after them.", "values": {"net_doping_per_cm3": [1e+18, 1e+19, 1e+20, 1e+21], "seebeck_coefficient_microvolt_per_K": {"300 K": [619, 453, 258, 83], "600 K": [-93, 152, 311, 125], "900 K": [-111, -76, 188, 147]}, "seebeck_coefficient_with_scattering_by_density_of_states_microvolt_per_K": {"300 K": [280, 414, 228, 83], "600 K": [-271, -229, 248, 141], "900 K": [-177, -172, -22, 154]}, "seebeck_coefficient_by_axis_microvolt_per_K": {"a": {"300 K": [551, 424, 226, 17], "600 K": [-320, -174, 232, 45], "900 K": [-328, -322, -145, 70]}, "b": {"300 K": [-314, 338, 165, 60], "600 K": [-392, -436, -185, 277], "900 K": [-315, -322, -334, 399]}, "c": {"300 K": [636, 457, 262, 88], "600 K": [42, 269, 320, 129], "900 K": [-2, 37, 248, 149]}}, "conductivity_over_relaxation_time_1e18_per_ohm_m_s": {"300 K": [0.021, 0.2, 2.0, 17], "600 K": [0.36, 0.36, 1.8, 16], "900 K": [1.9, 1.8, 2.2, 15]}, "conductivity_over_relaxation_time_by_axis_1e18_per_ohm_m_s": {"a": {"300 K": [0.007, 0.066, 0.63, 3.5], "600 K": [0.22, 0.16, 0.41, 2.4], "900 K": [1.2, 1.1, 0.68, 1.8]}, "b": {"300 K": [0.00047, 0.0017, 0.014, 0.042], "600 K": [0.15, 0.081, 0.018, 0.068], "900 K": [0.66, 0.59, 0.24, 0.24]}, "c": {"300 K": [0.055, 0.54, 5.3, 49], "600 K": [0.71, 0.85, 4.9, 46], "900 K": [3.7, 3.7, 5.8, 44]}}, "undoped_seebeck_coefficient_microvolt_per_K": {"300 K": -180, "600 K": -118, "900 K": -115}, "undoped_seebeck_coefficient_with_scattering_by_density_of_states_microvolt_per_K": {"300 K": -532, "600 K": -270, "900 K": -177}, "undoped_seebeck_coefficient_by_axis_microvolt_per_K": {"a": {"300 K": -404, "600 K": -329, "900 K": -329}, "b": {"300 K": -626, "600 K": -386, "900 K": -314}, "c": {"300 K": 4, "600 K": 11, "900 K": -6}}, "undoped_conductivity_over_relaxation_time_1e18_per_ohm_m_s": {"300 K": 0.0064, "600 K": 0.37, "900 K": 1.9}, "undoped_conductivity_over_relaxation_time_by_axis_1e18_per_ohm_m_s": {"a": {"300 K": 0.0041, "600 K": 0.24, "900 K": 1.3}, "b": {"300 K": 0.003, "600 K": 0.16, "900 K": 0.67}, "c": {"300 K": 0.012, "600 K": 0.72, "900 K": 3.7}}, "undoped_carriers_of_each_sign_per_cm3": {"300 K": 9.4e+16, "600 K": 6.3e+18, "900 K": 3.6e+19}, "fermi_level_below_the_valence_band_top_eV": {"300 K": [-0.14, -0.08, -0.01, 0.09], "600 K": [-0.22, -0.19, -0.08, 0.08], "900 K": [-0.24, -0.23, -0.15, 0.06]}, "conductivity_mass_in_electron_masses": {"300 K": [1.4, 1.4, 1.4, 1.6], "600 K": [1.6, 1.6, 1.6, 1.7], "900 K": [1.7, 1.7, 1.7, 1.9]}, "seebeck_mass_in_electron_masses": {"300 K": [3.4, 3.4, 3.4, 2.9], "600 K": [2.8, 2.8, 2.8, 2.4], "900 K": [2.3, 2.3, 2.3, 2.0]}, "highest_power_factor_over_relaxation_time_1e10_W_per_m_K2_s": {"300 K": 16, "600 K": 29, "900 K": 34}, "doping_at_that_power_factor_per_cm3": {"300 K": 3e+20, "600 K": 5e+20, "900 K": 7e+20}, "seebeck_coefficient_at_that_power_factor_microvolt_per_K": {"300 K": 164, "600 K": 176, "900 K": 172}, "gap_of_these_bands_eV": 0.32}, "structure": {"cell": {"a": 6.782, "b": 10.663, "c": 5.6}, "sites": [["Ba", "4c", 0, 0.3496, 0.25], ["Pd", "4a", 0, 0, 0], ["S", "8g", 0.2374, 0.0965, 0.25]], "relaxed_in": "r²SCAN+rVV10", "starting_structure": "a calculated one from the Materials Project"}, "ground_state": {"method": "r²SCAN+rVV10", "program": "dft", "energy_above_hull_meV_per_atom": 15, "magnetic_order": "none"}, "notes_on_the_results": {"notes": ["The undoped crystal's own electrons and holes change the coefficient by 10 μV/K or more up to 10¹⁸ per cm³ at 300 K, up to 10¹⁹ at 600 K and up to 10²⁰ at 900 K, and the second set's often at heavier doping and lower temperature too. Those values, of which some even have their sign reversed, hang on the gap, and on giving electrons and holes the same relaxation time. r²SCAN usually makes a gap too narrow. HSE06 gives these bands a gap of 1.19 eV.", "The bands have a gap of 0.32 eV, against a gap of 0.32 eV without spin–orbit coupling.", "Within 0.3 eV of their top, the valence bands have maxima at Γ (one valley).", "The values without an axis are for grains of all orientations side by side. It can conduct under 5% as well along a and along b as it does at best, so the coefficient there is of little use, and a few carriers of the other sign can set it.", "The remaining notes are on the crystal's structure and ground state.", "In r²SCAN+rVV10, a gap as narrow as this crystal's is often half the real one, or less."]}, "run_times": {"this_property": ["r²SCAN single point, 2 runs (8 atoms): 9 s (48 k-points) and 11 s (192 k-points) on 4 vCPUs (AMD EPYC).", "r²SCAN single point with band energies, 2 runs (8 atoms, 120 k-points): 11 s (bands at 4 k-points) and 20 s (bands at 108 k-points) on 4 vCPUs (AMD EPYC).", "r²SCAN+SOC single point with band energies, 3 runs (8 atoms, 105 k-points): from 14 s (bands at 45 k-points) to 37 s (bands at 197 k-points) on 16 vCPUs (AMD EPYC), summing to 76 s.", "BoltzTraP2, band interpolation and Boltzmann transport (8 atoms, 6 bands, 389 irreducible k-points): 6 s on 4 vCPUs (Intel Xeon).", "BoltzTraP2, band interpolation and search for valleys (8 atoms, 6 bands, 389 irreducible k-points): 3 s on 4 vCPUs (Intel Xeon).", "Together these used 24 vCPU-minutes."]}}